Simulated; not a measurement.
{"material": "amorphous Al₀.₉Sr₀.₁O₁.₄₅ on Si", "family": "amorphous insulators on silicon, germanium and other cubic channels", "design": {"channel": "Si", "host": "Al", "guest": "Sr", "share": 0.1, "nitrogen": 0}, "what": "one periodic stack of amorphous Al₀.₉Sr₀.₁O₁.₄₅ and Si(001), with two interfaces", "formula": "Al48Sr5O93Si88", "method": "A stack is periodic, with two abrupt interfaces on Si(001), and has no native oxide, interlayer, hydrogen or fixed charge. The insulator has just enough extra anions to take the electrons of the faces' cut bonds. The insulator was melted and quenched between the faces by the learned potential PET-MAD, with every mass set to 25 u, under restraints that keep the channel whole, its back bonds free of anions, the anions apart and the film unpolarised. Then r²SCAN relaxed it for up to about eight steps at one k-point, with the channel's inner planes held, and lined up the two sides by the potentials at their atoms. The insulator's edges are medians over 6 cells of the glass alone, which PET-MAD quenched and r²SCAN relaxed. They are from PBE0 with 1/ε∞ of exact exchange, in one snapshot of PET-MAD's zero-point and 300 K vibrations. The channel's edges are HSE06's at r²SCAN's lattice, with the valence edge raised as spin–orbit coupling raises r²SCAN's. The code is our DFT code, but for the channel's lattice and spin–orbit shift and the glass's ε∞, which are VASP's.", "check_against_measurements": {"summary": "This method failed its check, against internal photoemission from one group on 12 channels and photoemission from seven groups on silicon. Between channels, a change in the insulator's conduction edge over the channel's valence edge was 0.68 eV off (root mean square), where 0.5 was allowed and predicting no change gives 0.70. A change of insulator was 0.69 eV off for electrons, against 0.64, and 0.87 for holes, against 0.92. Without silica, both were about twice as far off as predicting no change. Against internal photoemission, the conduction edges of insulators other than silica lay 0.5 eV too low on silicon, on average, and 0.5 eV too high on germanium. Barriers for holes were 0.7 eV too high on average, and Al₂O₃'s and HfO₂'s on silicon 0.9 to 2.3 eV too high. Nine of the alloy channels weren't compared, SiGe among them. The channel's gap, which the barrier for electrons subtracts, is unchecked, as are the density, the permittivity and the bonds.", "properties": {}}, "caveats": ["The potential feels no long-range field, and it sets where the ions near the interface end up, and so the interface's dipole. Melting eight pairs again in r²SCAN moved their mean barriers by up to 0.7 eV, and the standard errors leave that out.", "A stack has a gap if r²SCAN gives it over 0.3 eV at its one k-point. The others are averaged in, and the mean is unsound if they are the majority.", "By our own rule, a cell is partly crystallised if its cations' strongest Bragg peak is over half a perfect crystal's. Glassy ones have 0.15 to 0.4 of it, and some lie between.", "The hybrid's gaps of these glasses can miss those of real films by about 2 eV either way. Silica's is 9.9 eV against a measured 8.9 (Afanas'ev and Stesmans, 2000)."], "why_null": "On silicon, melts by this potential put the conduction edges of Al₂O₃, AlN and ZrO₂ 0.9 to 1.7 eV below those from internal photoemission, so such melts' barriers are left null where the cations are mostly Al or mostly Zr.", "against_photoemission": "This very pair wasn't compared. In the check's Al₂O₃ on Si, the insulator's conduction edge over the channel's valence edge is 1.37 eV below the median of 4 series of measurements (whose values span 0.6 eV), and the barrier for holes is 1.87 eV above the median of 6 series of measurements (whose values span 1.0 eV). This design may miss by another amount.", "this_stack": {"electron_barrier_ev": null, "hole_barrier_ev": null, "r2scan_gap_at_one_k_point_ev": 1.261}, "mean_of_all_stacks": {"electron_barrier_ev": null, "hole_barrier_ev": null, "percent_with_a_gap": 100.0}, "partly_crystallised": false, "strongest_bragg_peak_of_the_cations": 0.201, "mean_atom_of_the_channel_faces": {"bonds_to_insulator_anions": 2.0, "bonds_to_insulator_cations": 0.062, "bonds_along_the_face": 0.0, "share_with_under_four_bonds": 0.0}, "largest_force_left_ev_angstrom": 0.061, "quench_ps": 13.8, "structure_from_learned_potential": {"lattice_angstrom": [[10.88, 0.0, 0.0], [0.0, 10.88, 0.0], [0.0, 0.0, 31.237]], "sites_fractional": [["Si", 0.9695, 0.9893, 0.4427], ["Si", 0.2664, 0.2778, 0.4286], ["Si", 0.9733, 0.5035, 0.4318], ["Si", 0.2642, 0.782, 0.4396], ["Si", 0.4798, 0.9842, 0.432], ["Si", 0.7648, 0.2843, 0.4378], ["Si", 0.4641, 0.485, 0.435], ["Si", 0.7724, 0.7731, 0.4342], ["Si", 0.1197, 0.388, 0.3905], ["Si", 0.376, 0.1301, 0.3898], ["Si", 0.1187, 0.8866, 0.3968], ["Si", 0.364, 0.6332, 0.3936], ["Si", 0.6187, 0.3833, 0.3941], ["Si", 0.8711, 0.1325, 0.3961], ["Si", 0.6245, 0.8756, 0.3914], ["Si", 0.8706, 0.6364, 0.3873], ["Si", 0.9996, 0.2502, 0.3496], ["Si", 0.247, 0.0018, 0.3493], ["Si", 0.0066, 0.7567, 0.3486], ["Si", 0.2485, 0.5062, 0.3476], ["Si", 0.5046, 0.2522, 0.3482], ["Si", 0.75, 0.0048, 0.3496], ["Si", 0.4998, 0.748, 0.3489], ["Si", 0.7465, 0.5019, 0.3481], ["Si", 0.125, 0.125, 0.3048], ["Si", 0.375, 0.375, 0.3048], ["Si", 0.125, 0.625, 0.3048], ["Si", 0.375, 0.875, 0.3048], ["Si", 0.625, 0.125, 0.3048], ["Si", 0.875, 0.375, 0.3048], ["Si", 0.625, 0.625, 0.3048], ["Si", 0.875, 0.875, 0.3048], ["Si", 0.0, 0.0, 0.2612], ["Si", 0.25, 0.25, 0.2612], ["Si", 0.0, 0.5, 0.2612], ["Si", 0.25, 0.75, 0.2612], ["Si", 0.5, 0.0, 0.2612], ["Si", 0.75, 0.25, 0.2612], ["Si", 0.5, 0.5, 0.2612], ["Si", 0.75, 0.75, 0.2612], ["Si", 0.125, 0.375, 0.2177], ["Si", 0.375, 0.125, 0.2177], ["Si", 0.125, 0.875, 0.2177], ["Si", 0.375, 0.625, 0.2177], ["Si", 0.625, 0.375, 0.2177], ["Si", 0.875, 0.125, 0.2177], ["Si", 0.625, 0.875, 0.2177], ["Si", 0.875, 0.625, 0.2177], ["Si", 0.0, 0.25, 0.1741], ["Si", 0.25, 0.0, 0.1741], ["Si", 0.0, 0.75, 0.1741], ["Si", 0.25, 0.5, 0.1741], ["Si", 0.5, 0.25, 0.1741], ["Si", 0.75, 0.0, 0.1741], ["Si", 0.5, 0.75, 0.1741], ["Si", 0.75, 0.5, 0.1741], ["Si", 0.125, 0.125, 0.1306], ["Si", 0.375, 0.375, 0.1306], ["Si", 0.125, 0.625, 0.1306], ["Si", 0.375, 0.875, 0.1306], ["Si", 0.625, 0.125, 0.1306], ["Si", 0.875, 0.375, 0.1306], ["Si", 0.625, 0.625, 0.1306], ["Si", 0.875, 0.875, 0.1306], ["Si", 0.0039, 0.9953, 0.087], ["Si", 0.2589, 0.2421, 0.0883], ["Si", 0.0043, 0.4959, 0.0879], ["Si", 0.2535, 0.7455, 0.0851], ["Si", 0.5032, 0.9976, 0.086], ["Si", 0.7514, 0.2464, 0.0856], ["Si", 0.4994, 0.4981, 0.0848], ["Si", 0.7528, 0.7481, 0.0865], ["Si", 0.1329, 0.3676, 0.048], ["Si", 0.3835, 0.1211, 0.0411], ["Si", 0.1287, 0.8693, 0.042], ["Si", 0.3714, 0.62, 0.0383], ["Si", 0.627, 0.3685, 0.0411], ["Si", 0.8785, 0.1191, 0.0432], ["Si", 0.6258, 0.8738, 0.0418], ["Si", 0.8837, 0.6203, 0.0445], ["Si", 0.0317, 0.2251, 0.0053], ["Si", 0.2374, 0.0137, 0.0002], ["Si", 0.9843, 0.7605, 0.999], ["Si", 0.2611, 0.4636, 0.9984], ["Si", 0.4819, 0.2668, 0.9954], ["Si", 0.7775, 0.9727, 0.9997], ["Si", 0.5263, 0.7251, 0.9984], ["Si", 0.7391, 0.5172, 0.0029], ["O", 0.2778, 0.0029, 0.7611], ["Al", 0.401, 0.0215, 0.7986], ["Al", 0.0336, 0.251, 0.9089], ["O", 0.1541, 0.1414, 0.8932], ["Al", 0.5905, 0.6662, 0.5034], ["Al", 0.711, 0.4992, 0.9082], ["Al", 0.1119, 0.6324, 0.5115], ["O", 0.2694, 0.7083, 0.6178], ["O", 0.5495, 0.4745, 0.9131], ["O", 0.1805, 0.2286, 0.5469], ["O", 0.9933, 0.2831, 0.9606], ["O", 0.7206, 0.0703, 0.8679], ["Al", 0.5255, 0.9726, 0.5234], ["O", 0.4142, 0.3701, 0.6669], ["O", 0.0439, 0.7132, 0.5554], ["O", 0.7982, 0.4478, 0.5565], ["Al", 0.1295, 0.1152, 0.6449], ["O", 0.0332, 0.1231, 0.7613], ["Al", 0.1575, 0.9832, 0.9123], ["O", 0.2023, 0.5025, 0.5248], ["O", 0.514, 0.2216, 0.9453], ["Al", 0.7573, 0.9573, 0.8317], ["Al", 0.853, 0.0258, 0.907], ["Al", 0.4066, 0.7655, 0.644], ["O", 0.6344, 0.8217, 0.7269], ["O", 0.671, 0.6441, 0.8851], ["Al", 0.9356, 0.7317, 0.5971], ["Al", 0.2285, 0.469, 0.901], ["Al", 0.8054, 0.3131, 0.7608], ["Al", 0.9463, 0.4871, 0.8663], ["O", 0.9929, 0.3184, 0.5221], ["O", 0.0103, 0.5775, 0.474], ["O", 0.201, 0.5206, 0.6815], ["O", 0.1561, 0.2726, 0.6498], ["O", 0.3585, 0.6698, 0.7368], ["O", 0.0731, 0.6535, 0.7635], ["Al", 0.7851, 0.8175, 0.7464], ["O", 0.504, 0.5476, 0.4809], ["O", 0.5154, 0.8537, 0.6137], ["O", 0.862, 0.6907, 0.7138], ["O", 0.0736, 0.395, 0.8845], ["O", 0.5541, 0.6404, 0.787], ["Al", 0.7728, 0.5528, 0.6971], ["Al", 0.9177, 0.5964, 0.7673], ["O", 0.7741, 0.7155, 0.5892], ["O", 0.9554, 0.8641, 0.6314], ["O", 0.0091, 0.6533, 0.643], ["O", 0.9999, 0.9586, 0.9221], ["O", 0.3958, 0.2725, 0.5802], ["Al", 0.2535, 0.3606, 0.6799], ["O", 0.4292, 0.7476, 0.8647], ["O", 0.7835, 0.5163, 0.6442], ["O", 0.8633, 0.874, 0.8684], ["Al", 0.8954, 0.0675, 0.7466], ["Al", 0.7839, 0.7249, 0.8522], ["Al", 0.9962, 0.793, 0.9017], ["O", 0.377, 0.3711, 0.9864], ["Sr", 0.413, 0.4753, 0.5493], ["Sr", 0.6051, 0.059, 0.713], ["O", 0.8699, 0.8571, 0.9932], ["O", 0.3741, 0.8835, 0.4481], ["O", 0.5133, 0.1314, 0.7821], ["Sr", 0.2272, 0.8633, 0.5608], ["Al", 0.5259, 0.4922, 0.6628], ["Al", 0.5575, 0.4963, 0.7646], ["Al", 0.6243, 0.7889, 0.5745], ["O", 0.6564, 0.8353, 0.8381], ["Al", 0.2756, 0.1912, 0.8594], ["O", 0.0098, 0.0501, 0.4888], ["O", 0.8247, 0.23, 0.8076], ["O", 0.2414, 0.2279, 0.8066], ["O", 0.5508, 0.0357, 0.4734], ["Al", 0.5005, 0.6407, 0.9075], ["O", 0.4583, 0.8718, 0.7853], ["O", 0.9667, 0.1184, 0.6411], ["O", 0.7227, 0.9952, 0.6492], ["O", 0.1628, 0.8296, 0.8849], ["O", 0.7872, 0.4804, 0.9558], ["O", 0.0246, 0.7217, 0.9514], ["O", 0.9222, 0.6505, 0.8762], ["Al", 0.1245, 0.553, 0.805], ["O", 0.5921, 0.277, 0.8589], ["O", 0.1331, 0.1193, 0.9912], ["O", 0.6456, 0.9688, 0.563], ["O", 0.8709, 0.8771, 0.4518], ["O", 0.2147, 0.7411, 0.4872], ["O", 0.191, 0.5864, 0.854], ["O", 0.8203, 0.7081, 0.7933], ["Al", 0.2942, 0.3474, 0.775], ["O", 0.5949, 0.6171, 0.559], ["Al", 0.2737, 0.7096, 0.8787], ["O", 0.7978, 0.9653, 0.7778], ["O", 0.8029, 0.1876, 0.7236], ["O", 0.6151, 0.5137, 0.7105], ["Al", 0.1554, 0.5919, 0.6305], ["O", 0.533, 0.8067, 0.523], ["O", 0.5289, 0.1334, 0.6385], ["O", 0.4451, 0.3889, 0.7859], ["O", 0.7404, 0.2599, 0.4886], ["O", 0.4915, 0.6369, 0.6507], ["O", 0.867, 0.4032, 0.4517], ["O", 0.3953, 0.8651, 0.6917], ["Al", 0.1242, 0.3856, 0.5517], ["Sr", 0.94, 0.3447, 0.6388], ["Al", 0.3051, 0.1432, 0.5697], ["O", 0.2174, 0.0494, 0.6044], ["O", 0.9732, 0.4967, 0.8108], ["Al", 0.4787, 0.7765, 0.7364], ["O", 0.8042, 0.4084, 0.8741], ["O", 0.1762, 0.0452, 0.693], ["O", 0.3725, 0.0596, 0.8538], ["O", 0.859, 0.4614, 0.7356], ["Al", 0.5241, 0.7637, 0.8201], ["O", 0.9017, 0.9264, 0.7088], ["O", 0.3687, 0.3743, 0.4501], ["O", 0.5841, 0.4169, 0.6152], ["Al", 0.8782, 0.9912, 0.6531], ["O", 0.2595, 0.2701, 0.7273], ["O", 0.1849, 0.2071, 0.4629], ["O", 0.7193, 0.6935, 0.4736], ["O", 0.385, 0.0259, 0.5432], ["Sr", 0.5203, 0.9898, 0.9172], ["O", 0.107, 0.4625, 0.6001], ["O", 0.3329, 0.3332, 0.8848], ["Al", 0.9904, 0.7798, 0.6819], ["Al", 0.7125, 0.5377, 0.5919], ["Al", 0.8412, 0.3682, 0.512], ["Al", 0.2082, 0.6259, 0.7277], ["Al", 0.1821, 0.1312, 0.7456], ["O", 0.3399, 0.5947, 0.9122], ["O", 0.8985, 0.1793, 0.8918], ["Al", 0.082, 0.1871, 0.5034], ["O", 0.2199, 0.485, 0.7684], ["O", 0.1469, 0.7837, 0.7023], ["O", 0.6605, 0.3722, 0.7761], ["Al", 0.4919, 0.3275, 0.9019], ["O", 0.6315, 0.6194, 0.9933], ["O", 0.184, 0.4728, 0.9549], ["O", 0.2775, 0.974, 0.9507], ["Al", 0.4898, 0.2814, 0.6241], ["Al", 0.5974, 0.0031, 0.6155], ["Al", 0.2481, 0.9116, 0.7119], ["O", 0.7448, 0.0128, 0.9501], ["Al", 0.7715, 0.2389, 0.8596], ["Al", 0.5553, 0.2734, 0.8034], ["O", 0.5045, 0.7619, 0.9477]]}, "structure_after_r2scan": {"lattice_angstrom": [[10.88, 0.0, 0.0], [0.0, 10.88, 0.0], [0.0, 0.0, 31.237]], "sites_fractional": [["Si", 0.9712, 0.99, 0.4415], ["Si", 0.2705, 0.2788, 0.4291], ["Si", 0.9761, 0.502, 0.4324], ["Si", 0.2652, 0.7818, 0.4397], ["Si", 0.4808, 0.983, 0.4327], ["Si", 0.7642, 0.2852, 0.438], ["Si", 0.4682, 0.4865, 0.4317], ["Si", 0.7745, 0.7742, 0.435], ["Si", 0.1214, 0.3868, 0.3913], ["Si", 0.3775, 0.1297, 0.3905], ["Si", 0.1199, 0.8862, 0.3968], ["Si", 0.3633, 0.6344, 0.3928], ["Si", 0.621, 0.3822, 0.3926], ["Si", 0.8706, 0.1333, 0.3963], ["Si", 0.6249, 0.875, 0.3921], ["Si", 0.8726, 0.6362, 0.3885], ["Si", 0.0001, 0.2507, 0.3496], ["Si", 0.2481, 0.0019, 0.3493], ["Si", 0.0069, 0.7565, 0.3485], ["Si", 0.248, 0.5054, 0.3474], ["Si", 0.5042, 0.2511, 0.3477], ["Si", 0.75, 0.0042, 0.3496], ["Si", 0.5007, 0.7489, 0.3487], ["Si", 0.7492, 0.5031, 0.3478], ["Si", 0.125, 0.125, 0.3048], ["Si", 0.375, 0.375, 0.3048], ["Si", 0.125, 0.625, 0.3048], ["Si", 0.375, 0.875, 0.3048], ["Si", 0.625, 0.125, 0.3048], ["Si", 0.875, 0.375, 0.3048], ["Si", 0.625, 0.625, 0.3048], ["Si", 0.875, 0.875, 0.3048], ["Si", 0.0, 0.0, 0.2612], ["Si", 0.25, 0.25, 0.2612], ["Si", 0.0, 0.5, 0.2612], ["Si", 0.25, 0.75, 0.2612], ["Si", 0.5, 0.0, 0.2612], ["Si", 0.75, 0.25, 0.2612], ["Si", 0.5, 0.5, 0.2612], ["Si", 0.75, 0.75, 0.2612], ["Si", 0.125, 0.375, 0.2177], ["Si", 0.375, 0.125, 0.2177], ["Si", 0.125, 0.875, 0.2177], ["Si", 0.375, 0.625, 0.2177], ["Si", 0.625, 0.375, 0.2177], ["Si", 0.875, 0.125, 0.2177], ["Si", 0.625, 0.875, 0.2177], ["Si", 0.875, 0.625, 0.2177], ["Si", 0.0, 0.25, 0.1741], ["Si", 0.25, 0.0, 0.1741], ["Si", 0.0, 0.75, 0.1741], ["Si", 0.25, 0.5, 0.1741], ["Si", 0.5, 0.25, 0.1741], ["Si", 0.75, 0.0, 0.1741], ["Si", 0.5, 0.75, 0.1741], ["Si", 0.75, 0.5, 0.1741], ["Si", 0.125, 0.125, 0.1306], ["Si", 0.375, 0.375, 0.1306], ["Si", 0.125, 0.625, 0.1306], ["Si", 0.375, 0.875, 0.1306], ["Si", 0.625, 0.125, 0.1306], ["Si", 0.875, 0.375, 0.1306], ["Si", 0.625, 0.625, 0.1306], ["Si", 0.875, 0.875, 0.1306], ["Si", 0.0033, 0.9954, 0.0872], ["Si", 0.2575, 0.2429, 0.0885], ["Si", 0.0037, 0.496, 0.0884], ["Si", 0.2534, 0.7453, 0.0856], ["Si", 0.5028, 0.9975, 0.0866], ["Si", 0.751, 0.2465, 0.0862], ["Si", 0.499, 0.4977, 0.085], ["Si", 0.7524, 0.7478, 0.0867], ["Si", 0.1297, 0.3671, 0.0483], ["Si", 0.3818, 0.1197, 0.0419], ["Si", 0.1273, 0.868, 0.0426], ["Si", 0.3695, 0.6191, 0.0385], ["Si", 0.6264, 0.3675, 0.0413], ["Si", 0.876, 0.1186, 0.0438], ["Si", 0.6232, 0.873, 0.0422], ["Si", 0.8822, 0.6188, 0.0449], ["Si", 0.0288, 0.2236, 0.0062], ["Si", 0.2344, 0.0134, 0.0014], ["Si", 0.9824, 0.7598, 0.0002], ["Si", 0.2596, 0.4619, 0.9995], ["Si", 0.4796, 0.2656, 0.997], ["Si", 0.7755, 0.9709, 0.001], ["Si", 0.5247, 0.7233, 0.9991], ["Si", 0.7374, 0.5165, 0.0034], ["O", 0.2739, 0.9985, 0.7612], ["Al", 0.3952, 0.0162, 0.7996], ["Al", 0.0303, 0.2469, 0.9101], ["O", 0.1507, 0.1374, 0.8945], ["Al", 0.5945, 0.6633, 0.5033], ["Al", 0.7079, 0.496, 0.9089], ["Al", 0.1168, 0.6277, 0.5123], ["O", 0.2694, 0.7022, 0.6209], ["O", 0.5467, 0.4709, 0.9146], ["O", 0.1806, 0.2235, 0.5485], ["O", 0.988, 0.2804, 0.9615], ["O", 0.7171, 0.0661, 0.8694], ["Al", 0.5268, 0.966, 0.5242], ["O", 0.4108, 0.3645, 0.6667], ["O", 0.0475, 0.7063, 0.5568], ["O", 0.804, 0.4384, 0.5592], ["Al", 0.1244, 0.1068, 0.6447], ["O", 0.0289, 0.1198, 0.7598], ["Al", 0.1546, 0.9789, 0.9134], ["O", 0.2103, 0.4983, 0.5255], ["O", 0.512, 0.2191, 0.9469], ["Al", 0.7533, 0.9539, 0.8328], ["Al", 0.8497, 0.0227, 0.9081], ["Al", 0.4078, 0.7566, 0.646], ["O", 0.632, 0.8157, 0.7287], ["O", 0.6672, 0.6395, 0.8848], ["Al", 0.9354, 0.7241, 0.5978], ["Al", 0.2254, 0.4642, 0.9022], ["Al", 0.7995, 0.3074, 0.7621], ["Al", 0.9436, 0.4836, 0.868], ["O", 0.9965, 0.316, 0.5221], ["O", 0.0129, 0.5699, 0.4761], ["O", 0.1972, 0.5117, 0.6821], ["O", 0.1524, 0.264, 0.6495], ["O", 0.3574, 0.6595, 0.735], ["O", 0.07, 0.6444, 0.7636], ["Al", 0.7836, 0.8124, 0.7473], ["O", 0.5147, 0.5487, 0.4767], ["O", 0.5115, 0.8468, 0.6141], ["O", 0.8595, 0.6838, 0.7146], ["O", 0.0709, 0.3906, 0.8856], ["O", 0.5476, 0.6375, 0.7864], ["Al", 0.7705, 0.5451, 0.6978], ["Al", 0.9142, 0.5902, 0.7683], ["O", 0.7725, 0.7077, 0.5899], ["O", 0.95, 0.8552, 0.6329], ["O", 0.0085, 0.6458, 0.6436], ["O", 0.9968, 0.9553, 0.9228], ["O", 0.3962, 0.2626, 0.5806], ["Al", 0.2496, 0.353, 0.6795], ["O", 0.4257, 0.7411, 0.8653], ["O", 0.7816, 0.509, 0.6449], ["O", 0.8592, 0.8693, 0.8695], ["Al", 0.8894, 0.0632, 0.7476], ["Al", 0.7811, 0.7207, 0.8528], ["Al", 0.9926, 0.7893, 0.9029], ["O", 0.3761, 0.3707, 0.9872], ["Sr", 0.4252, 0.4421, 0.5378], ["Sr", 0.5981, 0.0488, 0.7141], ["O", 0.8691, 0.8569, 0.9939], ["O", 0.3744, 0.8832, 0.4495], ["O", 0.508, 0.1263, 0.7836], ["Sr", 0.2358, 0.8533, 0.5616], ["Al", 0.5247, 0.4854, 0.6628], ["Al", 0.5535, 0.4909, 0.7652], ["Al", 0.6227, 0.7808, 0.5753], ["O", 0.6531, 0.8312, 0.8384], ["Al", 0.2715, 0.1866, 0.8606], ["O", 0.0148, 0.05, 0.4873], ["O", 0.8205, 0.2237, 0.8086], ["O", 0.2386, 0.223, 0.8079], ["O", 0.5517, 0.0321, 0.4747], ["Al", 0.4968, 0.6364, 0.9085], ["O", 0.4518, 0.8653, 0.7863], ["O", 0.9617, 0.1097, 0.6417], ["O", 0.7173, 0.9834, 0.6509], ["O", 0.1599, 0.8251, 0.8864], ["O", 0.7855, 0.4792, 0.9563], ["O", 0.0217, 0.7193, 0.9526], ["O", 0.9184, 0.6465, 0.8777], ["Al", 0.1211, 0.547, 0.8059], ["O", 0.5878, 0.2721, 0.8604], ["O", 0.1311, 0.1191, 0.9917], ["O", 0.6451, 0.9613, 0.5643], ["O", 0.8728, 0.879, 0.4519], ["O", 0.2159, 0.7381, 0.4874], ["O", 0.1867, 0.5822, 0.855], ["O", 0.8187, 0.7032, 0.7943], ["Al", 0.29, 0.3405, 0.7756], ["O", 0.5954, 0.6055, 0.5578], ["Al", 0.2701, 0.7045, 0.8799], ["O", 0.7962, 0.9591, 0.7793], ["O", 0.793, 0.1806, 0.7255], ["O", 0.6124, 0.5038, 0.7112], ["Al", 0.1552, 0.5853, 0.631], ["O", 0.532, 0.8001, 0.5241], ["O", 0.5274, 0.1267, 0.6394], ["O", 0.4411, 0.383, 0.786], ["O", 0.7374, 0.2641, 0.4891], ["O", 0.5006, 0.6328, 0.6512], ["O", 0.8684, 0.402, 0.452], ["O", 0.3952, 0.8587, 0.6932], ["Al", 0.1291, 0.382, 0.5517], ["Sr", 0.9351, 0.3387, 0.6321], ["Al", 0.3034, 0.1348, 0.5707], ["O", 0.2135, 0.0406, 0.6044], ["O", 0.9698, 0.4926, 0.8125], ["Al", 0.4777, 0.7664, 0.7381], ["O", 0.8013, 0.4037, 0.8751], ["O", 0.1746, 0.0374, 0.6926], ["O", 0.3667, 0.0535, 0.8549], ["O", 0.8533, 0.4564, 0.7377], ["Al", 0.5207, 0.759, 0.8211], ["O", 0.8967, 0.9202, 0.7102], ["O", 0.3747, 0.3764, 0.4502], ["O", 0.5843, 0.4085, 0.6156], ["Al", 0.8732, 0.9826, 0.6544], ["O", 0.2548, 0.2646, 0.7275], ["O", 0.1973, 0.2105, 0.4661], ["O", 0.7261, 0.6985, 0.4762], ["O", 0.3867, 0.0194, 0.5445], ["Sr", 0.5175, 0.988, 0.9192], ["O", 0.1072, 0.4573, 0.6], ["O", 0.33, 0.3283, 0.8862], ["Al", 0.988, 0.7711, 0.6826], ["Al", 0.7109, 0.5303, 0.5925], ["Al", 0.845, 0.3669, 0.5123], ["Al", 0.2058, 0.617, 0.7281], ["Al", 0.1779, 0.1246, 0.7444], ["O", 0.3369, 0.5895, 0.913], ["O", 0.8959, 0.1751, 0.8927], ["Al", 0.0864, 0.1848, 0.5034], ["O", 0.2184, 0.4796, 0.7698], ["O", 0.1438, 0.7777, 0.7035], ["O", 0.657, 0.3692, 0.7788], ["Al", 0.4887, 0.324, 0.9034], ["O", 0.6311, 0.6195, 0.9931], ["O", 0.1814, 0.4693, 0.956], ["O", 0.2744, 0.9718, 0.9519], ["Al", 0.4888, 0.275, 0.6246], ["Al", 0.5941, 0.9949, 0.6164], ["Al", 0.2465, 0.9044, 0.7123], ["O", 0.7417, 0.0099, 0.9513], ["Al", 0.7691, 0.2347, 0.8608], ["Al", 0.5509, 0.2687, 0.8047], ["O", 0.5011, 0.7592, 0.9482]]}, "definitions": "The barrier for holes is the channel's valence edge less the insulator's, and that for electrons is the insulator's conduction edge less the channel's. By our own rule, the glass's valence edge passes over one filled level for every 20 anions, which in oxides usually puts it 0.2 to 0.7 eV under the highest, and with nitrogen can put it further. Its conduction edge passes over up to as many empty levels that are spread over fewer than ten atoms.", "run_times": ["r²SCAN and HSE06 on the channel's crystal in our DFT code (8 atoms): 26 s on 16 vCPUs (Intel Xeon).", "melt, quench and vibrations of the glass with PET-MAD, 6 runs (120 atoms): 1,367 to 4,129 s each on 4 vCPUs (AMD EPYC, Intel Xeon).", "r²SCAN relaxation of the glass in our DFT code, 6 runs (120 atoms): 89 to 369 s each on 16 vCPUs (AMD EPYC, Intel Xeon).", "levels of the glass in our DFT code, once with HSE06 and twice with dielectric-dependent PBE0, 6 runs (120 atoms): 145 to 418 s each on 16 vCPUs (AMD EPYC, Intel Xeon).", "melt and quench of the insulator on the channel with PET-MAD, 10 runs (234 atoms): 518 to 1,430 s each on 16 vCPUs (AMD EPYC, Intel Xeon).", "r²SCAN relaxation of the stack in our DFT code, 10 runs (234 atoms): 110 to 267 s each on 16 vCPUs (Intel Xeon)."]}